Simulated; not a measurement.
{"formula": "YMnCoGe2", "space_group": "I-4m2", "property": "electric field gradients and quadrupole couplings", "method": {"name": "r²SCAN", "program": "dft", "known_error": "In our tests on 74 crystals, none a known magnet or with a U, 83 quadrupole couplings lay typically 10% from the measured ones, but small ones can be far off, and in four salts with nearly degenerate d orbitals Fe's Mössbauer splittings were mostly 1.6 to 3 times too large."}, "notes": ["The gradients are for atoms at rest. Vzz is the tensor's principal value of largest size. A coupling is the size of eQVzz/h, for the isotope's tabulated quadrupole moment Q (Stone, IAEA, INDC(NDS)-0833, 2021).", "The gradients are those of the magnetic state, whose order, uneven filling of the orbitals or slight distortion can give a site a gradient or an asymmetry that the structure's symmetry forbids. Where it makes a site's atoms differ, the largest is given. An NQR line leaves out the hyperfine field of that order, which would split it.", "The remaining notes are on the crystal's structure and ground state.", "r²SCAN puts the magnetic metals Cr, Fe and Co too low in energy beside many of their compounds, so one that has been made can seem unstable, most of all where that element is among its competing phases.", "r²SCAN can give a metal moments that are too large, or that the real one lacks, and can choose the wrong order."], "caution": "Some of these results are doubtful; see the notes after them.", "values": {"sites": {"Y": {"Vzz_1e21_V_per_m2": -1.61, "asymmetry": 0.0}, "Mn": {"Vzz_1e21_V_per_m2": -0.59, "asymmetry": 0.0, "isotope": "55Mn", "quadrupole_coupling_size_MHz": 4.72, "highest_NQR_line_MHz": 1.41}, "Co": {"Vzz_1e21_V_per_m2": -2.93, "asymmetry": 0.0, "Vzz_axis": "along c", "isotope": "59Co", "quadrupole_coupling_size_MHz": 29.7, "highest_NQR_line_MHz": 6.37}, "Ge": {"Vzz_1e21_V_per_m2": 7.59, "asymmetry": 0.72, "isotope": "73Ge", "quadrupole_coupling_size_MHz": 36.0, "highest_NQR_line_MHz": 5.74}}}, "structure": {"cell": {"a": 3.995, "c": 10.511}, "sites": [["Y", "2a", 0, 0, 0], ["Mn", "2c", 0, 0.5, 0.25], ["Co", "2d", 0, 0.5, 0.75], ["Ge", "4e", 0, 0, 0.3799]], "relaxed_in": "r²SCAN", "starting_structure": "a calculated one from the Alexandria database"}, "ground_state": {"method": "r²SCAN", "program": "dft", "energy_above_hull_meV_per_atom": 12, "magnetic_order": "antiferromagnetic"}, "notes_on_the_results": {"notes": ["By Löwdin's projections, Co's d orbitals hold 7.90 electrons, and dxy + dx²−y² − (dxz + dyz)/2 − dz² is −0.14, with z along the axis of Vzz. These counts move charge from anions to cations, so they compare only between sites with like neighbours, and to about 0.03 electron. A positive imbalance makes Vzz more positive, but uneven p orbitals, which aren't counted, often outweigh it.", "At Y, Mn and Ge, a coarser mesh of k-points may change the gradient by up to a quarter, or by 0.04 × 10²¹ V/m² where it is small."]}, "run_times": {"this_property": ["r²SCAN single point with electric field gradients, 2 runs (10 atoms, spin-polarised): 40 s (1,152 k-points) and 74 s (2,420 k-points) on 16 vCPUs (AMD EPYC).", "r²SCAN single point (10 atoms, 588 k-points, spin-polarised): 24 s on 16 vCPUs (AMD EPYC).", "Together these used 37 vCPU-minutes."]}}